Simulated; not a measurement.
{"material": "amorphous SiO₂/largely crystalline HfO₂ with an oxide layer of 75% Be and 25% Li", "family": "dipole layers between amorphous silica and largely crystalline hafnia", "design": {"dopant": "Li", "codopant": "Be", "share": 75}, "added_cations_1e14_per_cm2": {"Be": 5.44, "Li": 1.81}, "method": "Learned potentials made this structure. NEP89 quenched the two films, and PET-MAD relaxed them, and then, with every mass set to 25 u, melted the middle of the stack at 5000 K, held it at 3200 K for 4.5 ps, cooled it to 1400 K in 9 ps and then to 100 K, and relaxed it. r²SCAN at 500 eV (PAW, Γ point, dipole correction) then relaxed it for up to 12 steps, towards 0.12 eV/Å. Atoms tagged 0 stayed where the potentials put them, and those tagged 2 moved as one body. The undoped stacks' and crystalline oxides' values were calculated beforehand in the DFT code, with the same PAW files. A threshold shift is the vacuum step of a blank, which is the same stack with a layer of HfO₂, less this stack's.", "check_against_measurements": "This method missed its check: for six elements, differences between mean shifts were 0.32 V off, where 0.25 was allowed and predicting no change gives 0.44. That supports a large change's direction, and not its size. The other quantities are unchecked. No measured shift was compared for Be. No measured shift was compared for Li.", "limits": "There is no silicon channel, gate metal or fixed charge, and the layer was put at the interface by hand. The potentials have no explicit long-range electrostatics. PET-MAD's energies favour large dipoles more than r²SCAN's do, so it probably exaggerates differences between layers. The slab's free faces can set its gap. The melt's height is fixed by an assumed volume for each oxide, which the added thickness mostly repeats.", "note": "This is one small glass. Its step scatters from glass to glass by 0.6 to 1.2 V, depending on the layer, so only the mean of many is a prediction. A state's shares are as the DFT code divides it among the atoms, and another division would give other shares.", "zero_of_the_shifts": "The blank only adds HfO₂ to HfO₂, which should shift nothing, yet its vacuum step lies 0.26 ± 0.05 V from that of the stack with no layer, for an unknown cause. So the zero of these shifts is unsure by about that much, and those from the blank were mostly more negative than the measured ones. This layer's mean shift is negative from the blank and positive from the stack with no layer, so the calculation doesn't show which way it moves a threshold.", "threshold_shift_of_all_cells_V": {"mean": -0.21, "standard_error": 0.079, "cells": 128, "mean_from_the_stack_with_no_layer": 0.055}, "r2SCAN": {"vacuum_step_hafnia_less_silica_eV": -2.88, "slab_gap_eV": 2.654, "highest_filled_state_shares": {"O": 0.94, "Si": 0.03, "Hf": 0.0, "Be": 0.02, "Li": 0.01}, "lowest_empty_state_shares": {"O": 0.38, "Si": 0.0, "Hf": 0.62, "Be": 0.0, "Li": 0.0}, "threshold_shift_V": 1.287, "largest_force_left_eV_per_angstrom": 0.104, "dopants": {"Be": {"effective_coordination_number": 3.41, "oxygen_bond_angstrom": 1.6, "share_of_its_oxygens_on_Si": 0.56, "share_of_its_oxygens_on_Hf": 0.62}, "Li": {"effective_coordination_number": 3.4, "oxygen_bond_angstrom": 2.025, "share_of_its_oxygens_on_Si": 0.86, "share_of_its_oxygens_on_Hf": 0.43}}, "Si_O_Si_bridges": 38, "oxygens_on_one_Si": 20, "O_O_bonds": 0}, "structure_from_the_learned_potentials": {"cell_angstrom": [10.5, 10.5, 27.0], "elements": "O O O Si O Si O Si O O O Si Si O Si O Si O O Si O O O Si Si O O O Si Si O Si O Si O Si O Si O Si O O Si O Si O O O O Si O O O O O O O O O O Si O Si O Si O O O O O Si O O O O O Hf O Hf Hf Hf Hf O O O O Hf O O Hf O O Hf O O Hf O O Hf O O O Hf O O O O Hf O Hf Hf O O O Hf O Hf O Hf O Hf O O Hf O O O O O O O O O O Hf Hf O Hf O Hf O O Hf O Be O Be Be Be O Li Li Be O Be O O O O", "tags": "000101100101110000010110110111000110101010011011010010101100001101010001111121112211212122222212221121112121221222111212111222212112112122122112111111111111111", "positions_angstrom": [[5.747, 2.725, 7.369], [1.735, 3.892, 5.4], [0.318, 4.396, 7.547], [6.363, 2.941, 8.983], [6.294, 5.914, 7.229], [1.191, 3.775, 11.377], [1.242, 4.03, 9.804], [0.259, 4.372, 5.919], [9.318, 0.576, 5.138], [7.436, 6.522, 9.748], [5.131, 6.697, 5.133], [10.14, 9.61, 10.505], [0.582, 5.195, 8.93], [8.582, 1.298, 12.26], [8.843, 1.992, 5.799], [10.344, 5.91, 5.516], [7.461, 5.685, 8.331], [9.013, 8.357, 5.778], [1.593, 8.544, 7.502], [5.234, 8.168, 13.722], [6.5, 4.325, 5.178], [4.578, 8.71, 12.368], [5.461, 9.208, 9.826], [5.953, 2.95, 5.78], [1.75, 7.894, 8.947], [4.708, 6.625, 13.912], [3.918, 0.04, 8.365], [9.935, 5.99, 9.771], [8.834, 6.97, 10.501], [4.272, 8.975, 8.728], [9.634, 3.344, 5.309], [9.035, 6.769, 5.98], [1.346, 0.962, 8.171], [9.558, 2.435, 12.829], [6.025, 5.435, 17.486], [6.416, 5.857, 5.599], [0.628, 8.539, 9.846], [2.049, 9.017, 6.02], [6.821, 8.164, 13.457], [10.226, 0.905, 8.202], [5.304, 3.565, 10.049], [4.352, 7.884, 7.472], [3.193, 3.701, 6.128], [1.715, 6.318, 8.703], [7.198, 3.786, 13.744], [0.735, 9.336, 5.162], [3.129, 8.306, 9.649], [4.576, 4.563, 12.597], [9.304, 1.963, 7.368], [1.982, 7.715, 15.957], [8.743, 6.346, 7.553], [9.842, 10.011, 7.475], [10.148, 3.435, 11.706], [4.4, 3.028, 5.215], [8.78, 8.672, 10.436], [3.531, 5.275, 6.609], [7.056, 1.707, 9.771], [2.149, 2.532, 11.721], [7.236, 1.981, 5.464], [2.794, 10.474, 6.127], [9.833, 9.723, 5.875], [7.792, 6.409, 5.025], [4.987, 9.902, 11.321], [3.585, 0.198, 11.248], [3.943, 6.858, 6.235], [9.844, 0.534, 9.74], [7.516, 4.09, 8.648], [9.078, 6.738, 12.065], [2.828, 7.73, 5.422], [3.059, 2.506, 7.25], [2.815, 0.906, 7.48], [4.981, 9.032, 15.05], [9.254, 7.764, 18.345], [7.455, 9.205, 17.017], [0.317, 1.72, 13.574], [8.648, 5.164, 17.798], [0.43, 5.48, 21.545], [1.48, 9.247, 15.819], [7.441, 6.936, 17.73], [0.171, 5.699, 18.025], [2.182, 8.144, 20.44], [7.429, 5.481, 21.545], [9.715, 0.093, 17.463], [1.69, 5.086, 12.204], [7.431, 6.733, 19.961], [5.57, 7.842, 18.301], [9.18, 8.144, 20.443], [5.755, 2.938, 18.349], [7.428, 4.009, 20.157], [5.677, 2.893, 20.447], [0.429, 9.259, 20.157], [9.178, 4.333, 21.972], [7.431, 0.228, 21.551], [7.428, 1.482, 19.969], [0.35, 10.015, 11.899], [0.43, 0.227, 21.551], [5.684, 9.581, 21.972], [2.18, 4.331, 21.974], [2.914, 5.167, 13.672], [0.666, 3.954, 17.039], [7.432, 9.262, 20.154], [6.595, 3.831, 15.25], [7.689, 0.592, 17.938], [2.13, 5.681, 18.407], [5.675, 1.525, 21.923], [5.607, 0.347, 18.068], [2.178, 6.773, 21.912], [0.333, 1.929, 17.724], [5.68, 6.776, 21.914], [3.928, 5.48, 21.543], [4.004, 5.852, 17.926], [3.926, 4.007, 20.154], [9.178, 9.579, 21.975], [9.181, 1.523, 21.923], [4.974, 9.305, 16.966], [6.281, 0.216, 11.724], [8.375, 7.178, 13.86], [2.177, 1.521, 21.925], [9.607, 8.792, 16.446], [5.677, 4.335, 21.969], [2.006, 0.682, 12.314], [3.359, 7.618, 16.922], [2.568, 0.772, 14.176], [2.178, 2.89, 20.45], [0.429, 6.732, 19.959], [3.93, 6.733, 19.959], [2.182, 9.578, 21.97], [7.073, 5.397, 13.345], [9.182, 6.774, 21.917], [3.591, 3.972, 16.992], [2.196, 2.33, 18.451], [0.429, 1.48, 19.968], [1.233, 1.462, 16.053], [8.322, 6.986, 15.904], [9.178, 2.892, 20.448], [4.059, 1.919, 17.812], [3.927, 1.482, 19.967], [5.682, 8.144, 20.44], [7.437, 1.772, 16.509], [3.932, 0.228, 21.55], [3.934, 9.26, 20.156], [9.003, 2.596, 18.345], [7.248, 3.703, 17.142], [0.43, 4.007, 20.157], [5.354, 3.618, 11.566], [2.182, 6.72, 14.721], [2.228, 0.201, 15.668], [5.561, 5.594, 13.172], [1.514, 2.064, 14.606], [2.181, 3.64, 14.764], [7.199, 10.285, 9.899], [9.477, 10.338, 13.261], [7.137, 1.536, 11.563], [6.533, 2.947, 12.468], [2.124, 3.835, 16.34], [9.423, 8.827, 14.474], [0.586, 7.157, 16.688], [3.506, 0.276, 16.734], [8.76, 3.39, 13.893]]}, "structure_after_r2SCAN": {"cell_angstrom": [10.5, 10.5, 27.0], "elements": "O O O Si O Si O Si O O O Si Si O Si O Si O O Si O O O Si Si O O O Si Si O Si O Si O Si O Si O Si O O Si O Si O O O O Si O O O O O O O O O O Si O Si O Si O O O O O Si O O O O O Hf O Hf Hf Hf Hf O O O O Hf O O Hf O O Hf O O Hf O O Hf O O O Hf O O O O Hf O Hf Hf O O O Hf O Hf O Hf O Hf O O Hf O O O O O O O O O O Hf Hf O Hf O Hf O O Hf O Be O Be Be Be O Li Li Be O Be O O O O", "tags": "000101100101110000010110110111000110101010011011010010101100001101010001111121112211212122222212221121112121221222111212111222212112112122122112111111111111111", "positions_angstrom": [[5.747, 2.725, 7.369], [1.735, 3.892, 5.4], [0.318, 4.396, 7.547], [6.332, 2.948, 8.957], [6.294, 5.914, 7.229], [0.919, 3.734, 11.391], [1.145, 3.994, 9.838], [0.259, 4.372, 5.919], [9.318, 0.576, 5.138], [7.365, 6.523, 9.729], [5.131, 6.697, 5.133], [10.06, 9.562, 10.482], [0.529, 5.174, 8.941], [8.358, 1.142, 12.206], [8.843, 1.992, 5.799], [10.344, 5.91, 5.516], [7.461, 5.685, 8.331], [9.013, 8.357, 5.778], [1.593, 8.544, 7.502], [4.852, 7.986, 13.534], [6.5, 4.325, 5.178], [4.164, 8.842, 12.377], [5.339, 9.173, 9.88], [5.953, 2.95, 5.78], [1.692, 7.873, 8.937], [4.251, 6.468, 13.552], [3.918, 0.04, 8.365], [9.869, 5.949, 9.794], [8.751, 6.921, 10.504], [4.21, 8.958, 8.721], [9.634, 3.344, 5.309], [9.035, 6.769, 5.98], [1.346, 0.962, 8.171], [9.31, 2.296, 12.754], [5.59, 4.909, 17.375], [6.416, 5.857, 5.599], [0.534, 8.501, 9.796], [2.049, 9.017, 6.02], [6.416, 7.92, 13.149], [10.226, 0.905, 8.202], [5.215, 3.572, 9.954], [4.352, 7.884, 7.472], [3.193, 3.701, 6.128], [1.66, 6.296, 8.732], [6.924, 3.602, 13.653], [0.735, 9.336, 5.162], [3.06, 8.295, 9.641], [4.27, 4.259, 12.512], [9.304, 1.963, 7.368], [1.64, 7.332, 15.902], [8.743, 6.346, 7.553], [9.842, 10.011, 7.475], [9.898, 3.246, 11.581], [4.4, 3.028, 5.215], [8.713, 8.617, 10.475], [3.531, 5.275, 6.609], [6.956, 1.68, 9.76], [1.962, 2.618, 11.919], [7.236, 1.981, 5.464], [2.794, 10.474, 6.127], [9.833, 9.723, 5.875], [7.792, 6.409, 5.025], [4.741, 9.938, 11.294], [3.388, 0.309, 11.104], [3.943, 6.858, 6.235], [9.838, 0.509, 9.739], [7.516, 4.09, 8.648], [8.874, 6.585, 12.066], [2.828, 7.73, 5.422], [3.059, 2.506, 7.25], [2.815, 0.906, 7.48], [4.738, 8.6, 15.017], [8.83, 7.162, 18.278], [7.034, 8.709, 17.016], [0.042, 1.572, 13.517], [8.224, 4.653, 17.625], [-0.007, 4.835, 21.481], [1.293, 8.826, 15.474], [7.011, 6.398, 17.612], [-0.275, 5.332, 17.865], [1.744, 7.499, 20.376], [6.992, 4.836, 21.481], [9.283, -0.373, 17.383], [1.248, 5.059, 12.283], [6.994, 6.088, 19.898], [5.143, 7.263, 18.231], [8.742, 7.499, 20.379], [5.352, 2.385, 18.29], [6.991, 3.364, 20.094], [5.24, 2.248, 20.383], [-0.008, 8.614, 20.094], [8.741, 3.688, 21.908], [6.994, -0.417, 21.487], [6.99, 0.837, 19.906], [0.244, 9.918, 11.898], [-0.008, -0.418, 21.488], [5.247, 8.936, 21.909], [1.742, 3.686, 21.911], [2.597, 4.736, 13.605], [0.255, 3.507, 17.0], [6.995, 8.616, 20.09], [6.312, 3.463, 15.14], [7.24, 0.137, 17.86], [1.682, 5.369, 18.194], [5.237, 0.88, 21.86], [5.179, -0.176, 18.06], [1.741, 6.128, 21.849], [-0.082, 1.469, 17.603], [5.242, 6.131, 21.851], [3.491, 4.835, 21.479], [3.601, 5.445, 17.837], [3.489, 3.362, 20.091], [8.74, 8.934, 21.912], [8.744, 0.878, 21.86], [4.565, 8.823, 16.915], [6.041, 0.208, 11.729], [7.934, 6.955, 13.732], [1.74, 0.876, 21.862], [9.075, 8.372, 16.372], [5.24, 3.69, 21.905], [1.83, 0.661, 12.255], [2.95, 7.322, 16.968], [2.313, 0.559, 14.109], [1.74, 2.245, 20.386], [-0.008, 6.087, 19.896], [3.493, 6.088, 19.896], [1.745, 8.933, 21.907], [6.674, 5.214, 13.318], [8.745, 6.129, 21.853], [3.174, 3.518, 17.028], [1.761, 1.758, 18.384], [-0.008, 0.835, 19.904], [0.831, 0.999, 15.96], [7.877, 6.599, 15.775], [8.74, 2.247, 20.385], [3.639, 1.412, 17.745], [3.489, 0.836, 19.904], [5.245, 7.499, 20.377], [6.932, 1.265, 16.393], [3.494, -0.417, 21.487], [3.497, 8.615, 20.093], [8.531, 2.046, 18.259], [6.824, 3.199, 17.046], [-0.008, 3.362, 20.094], [5.139, 3.455, 11.453], [1.985, 6.104, 14.934], [1.919, -0.203, 15.496], [5.172, 5.396, 12.998], [1.193, 1.771, 14.595], [1.841, 3.27, 14.78], [7.002, 10.248, 9.929], [9.288, 10.183, 13.244], [6.942, 1.476, 11.496], [6.332, 2.822, 12.336], [1.737, 3.486, 16.332], [8.945, 8.592, 14.439], [0.171, 6.89, 16.591], [3.151, -0.162, 16.609], [8.513, 3.302, 13.778]]}, "run_times": ["melt and quench of 2 cells with the learned potential PET-MAD, 64 runs (159 atoms): 2,230 to 5,603 s each on 4 vCPUs (AMD EPYC, Intel Xeon).", "r²SCAN relaxation, 128 runs (159 atoms): 107 to 1,411 s each on 16 vCPUs (AMD EPYC, Intel Xeon).", "HSE06 single point, 4 runs (159 atoms): 487 to 757 s each on 16 vCPUs (AMD EPYC, Intel Xeon)."]}